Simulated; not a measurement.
{"material": "amorphous SiO₂/largely crystalline HfO₂ with an oxide layer of 75% Ac and 25% Gd", "family": "dipole layers between amorphous silica and largely crystalline hafnia", "design": {"dopant": "Gd", "codopant": "Ac", "share": 75}, "added_cations_1e14_per_cm2": {"Ac": 5.44, "Gd": 1.81}, "method": "Learned potentials made this structure. NEP89 quenched the two films, and PET-MAD relaxed them, and then, with every mass set to 25 u, melted the middle of the stack at 5000 K, held it at 3200 K for 4.5 ps, cooled it to 1400 K in 9 ps and then to 100 K, and relaxed it. r²SCAN in VASP at 420 eV (PAW, Γ point, dipole correction) then relaxed it for up to 12 steps, towards 0.12 eV/Å. Atoms tagged 0 stayed where the potentials put them, and those tagged 2 moved as one body. A threshold shift is the vacuum step of a blank, which is the same stack with a layer of HfO₂, less this stack's. The learned potential is poor for open 4f shells, so it melted Y in place of Gd, and only the DFT relaxation tells the two apart. There Gd is trivalent, with its 4f electrons held in the core, so their levels are left out of the gap. Our DFT code has no PAW file of Eu, Gd or Yb with 4f in the core, so VASP calculated these cells. The undoped ones are our DFT code's.", "check_against_measurements": "This method missed its check: for six elements, differences between mean shifts were 0.32 V off, where 0.25 was allowed and predicting no change gives 0.44. That supports a large change's direction, and not its size. The other quantities are unchecked. No measured shift was compared for Ac. Measured with Gd alone, in other stacks: about −0.35 V from a cap of unknown dose, though +0.11 V without the gate's silicon overlayer (Caraveo-Frescas et al., Applied Physics Letters, 2012).", "limits": "There is no silicon channel, gate metal or fixed charge, and the layer was put at the interface by hand. The potentials have no explicit long-range electrostatics. PET-MAD's energies favour large dipoles more than r²SCAN's do, so it probably exaggerates differences between layers. The slab's free faces can set its gap. The melt's height is fixed by an assumed volume for each oxide, which the added thickness mostly repeats.", "note": "This is one small glass. Its step scatters from glass to glass by 0.6 to 1.2 V, depending on the layer, so only the mean of many is a prediction. A state's shares are of its weight inside VASP's PAW spheres, and another division would give other shares.", "zero_of_the_shifts": "The blank only adds HfO₂ to HfO₂, which should shift nothing, yet its vacuum step lies 0.26 ± 0.05 V from that of the stack with no layer, for an unknown cause. So the zero of these shifts is unsure by about that much, and those from the blank were mostly more negative than the measured ones.", "threshold_shift_of_all_cells_V": {"mean": -0.62, "standard_error": 0.065, "cells": 128, "mean_from_the_stack_with_no_layer": -0.355}, "r2SCAN": {"vacuum_step_hafnia_less_silica_eV": 0.448, "slab_gap_eV": 3.468, "highest_filled_state_shares": {"O": 0.95, "Si": 0.0, "Hf": 0.05, "Ac": 0.0, "Gd": 0.0}, "lowest_empty_state_shares": {"O": 0.51, "Si": 0.31, "Hf": 0.06, "Ac": 0.06, "Gd": 0.06}, "threshold_shift_V": -2.071, "largest_force_left_eV_per_angstrom": 0.129, "dopants": {"Ac": {"effective_coordination_number": 6.23, "oxygen_bond_angstrom": 2.574, "share_of_its_oxygens_on_Si": 0.38, "share_of_its_oxygens_on_Hf": 0.75}, "Gd": {"effective_coordination_number": 5.22, "oxygen_bond_angstrom": 2.289, "share_of_its_oxygens_on_Si": 0.22, "share_of_its_oxygens_on_Hf": 0.56}}, "Si_O_Si_bridges": 41, "oxygens_on_one_Si": 14, "O_O_bonds": 0}, "structure_from_the_learned_potentials": {"cell_angstrom": [10.5, 10.5, 29.0], "elements": "O Si O Si O O O Si Si Si Si O O O O O O O Si O O O O O O O O Si Si O O O Si Si Si Si O O O O O Si O Si Si O O Si O O O Si Si Si O O Si O O O O O O O O O O Si Si O O Si O O O O Hf O Hf O Hf O O O O O O O Hf O O O O Hf O Hf Hf Hf Hf Hf O O O O O O O O Hf Hf O O O O O O O O Hf Hf O O Hf O Hf O O Hf O Hf O Hf O O Hf O Hf O Hf Hf O Hf O O O Ac Ac Ac O Gd O Ac Gd O O O O Ac Ac O O O O O", "tags": "11100011011101111000110011011101001011001111000111100000000100000100000112211211111112122112122122112222121111211122211212222222211211212212112211111111111111111111", "positions_angstrom": [[8.684, 6.068, 12.345], [5.333, 2.306, 10.806], [9.782, 3.689, 11.92], [8.991, 2.382, 6.178], [5.299, 9.043, 7.078], [9.316, 6.219, 5.093], [4.017, 8.772, 11.841], [10.396, 10.424, 10.314], [4.609, 7.704, 7.661], [2.089, 5.551, 10.954], [0.038, 3.23, 13.357], [1.506, 0.376, 10.202], [9.418, 9.768, 7.44], [0.613, 5.958, 11.493], [6.971, 5.499, 9.521], [2.644, 6.975, 10.41], [4.385, 5.261, 9.18], [3.86, 3.095, 7.966], [1.38, 1.75, 6.538], [6.755, 5.609, 5.085], [3.769, 1.915, 10.302], [4.685, 7.993, 9.24], [10.026, 8.776, 5.092], [5.055, 3.831, 5.826], [5.425, 3.918, 11.081], [9.094, 0.841, 9.673], [8.08, 2.36, 7.532], [4.072, 7.671, 10.699], [1.246, 2.996, 19.018], [2.953, 4.986, 12.142], [10.437, 7.407, 7.29], [0.729, 4.545, 13.998], [5.292, 5.45, 5.759], [2.692, 6.386, 6.11], [2.742, 1.029, 9.282], [8.342, 5.941, 8.718], [5.227, 6.561, 11.278], [9.438, 5.354, 9.746], [0.071, 2.704, 6.451], [8.96, 0.892, 5.474], [2.03, 4.446, 9.698], [1.659, 0.861, 16.897], [1.164, 2.109, 13.107], [9.68, 5.234, 11.363], [9.948, 10.167, 5.942], [8.339, 5.241, 7.278], [8.464, 3.611, 5.26], [7.725, 1.373, 8.822], [10.1, 10.223, 11.893], [9.472, 10.289, 14.739], [5.497, 1.68, 12.268], [4.161, 2.634, 6.444], [5.199, 0.071, 7.593], [8.218, 5.172, 5.659], [0.951, 0.298, 5.939], [2.693, 2.35, 5.772], [10.4, 7.28, 5.659], [2.547, 5.174, 7.203], [3.906, 0.121, 8.571], [10.272, 8.905, 9.668], [8.208, 7.57, 8.559], [5.4, 6.366, 7.126], [3.919, 6.022, 5.075], [6.625, 0.3, 8.3], [1.715, 1.569, 8.101], [6.772, 2.062, 9.999], [4.995, 1.237, 6.467], [9.597, 8.398, 8.29], [3.162, 4.442, 8.53], [3.12, 7.67, 7.004], [1.366, 6.71, 5.258], [5.574, 5.311, 10.261], [3.752, 0.819, 14.456], [1.826, 9.788, 23.92], [1.826, 6.29, 23.925], [10.05, 5.815, 15.981], [3.641, 8.475, 16.813], [1.824, 2.788, 23.921], [9.035, 1.428, 15.946], [10.128, 6.797, 18.546], [4.174, 4.589, 19.845], [3.184, 5.221, 15.183], [5.994, 1.585, 17.765], [5.47, 6.161, 20.142], [6.0, 5.632, 14.438], [4.231, 4.54, 21.911], [4.958, 3.14, 15.493], [9.48, 4.546, 21.91], [2.976, 8.039, 23.496], [7.363, 8.316, 18.296], [0.383, 9.89, 20.2], [9.484, 8.038, 21.911], [7.853, 4.903, 19.145], [2.973, 1.039, 23.493], [6.751, 1.041, 22.108], [4.956, 5.073, 16.023], [0.39, 9.788, 22.391], [5.641, 6.29, 22.395], [1.575, 7.187, 18.85], [6.654, 10.237, 18.542], [9.477, 1.045, 21.908], [1.506, 4.54, 22.106], [9.517, 9.792, 23.859], [9.515, 2.793, 23.861], [4.938, 6.915, 17.121], [9.518, 6.29, 23.867], [2.864, 8.715, 18.743], [0.164, 2.666, 20.203], [1.349, 6.153, 15.075], [9.38, 4.989, 17.774], [6.755, 4.542, 22.105], [3.224, 1.172, 17.153], [7.767, 1.283, 19.591], [8.599, 3.039, 17.313], [4.227, 1.04, 21.911], [7.078, 6.29, 23.924], [4.268, 9.791, 23.869], [3.505, 8.405, 14.858], [5.072, 1.176, 15.934], [8.222, 1.041, 23.493], [7.583, 5.761, 16.779], [4.268, 6.288, 23.864], [8.227, 8.039, 23.495], [1.51, 8.04, 22.105], [2.973, 4.538, 23.495], [7.074, 2.792, 23.922], [6.758, 8.039, 22.107], [5.637, 2.791, 22.395], [7.076, 9.789, 23.921], [6.927, 3.027, 18.824], [0.693, 1.615, 15.857], [5.638, 9.789, 22.396], [2.549, 5.77, 19.654], [8.138, 7.596, 14.618], [0.388, 2.79, 22.392], [7.335, 9.284, 12.55], [8.225, 4.541, 23.494], [1.502, 1.039, 22.104], [9.752, 0.87, 19.679], [0.39, 6.291, 22.395], [5.515, 2.998, 20.249], [6.55, 6.463, 18.472], [4.232, 8.046, 21.914], [4.264, 2.79, 23.863], [1.019, 1.403, 18.378], [5.569, 7.997, 13.551], [3.446, 3.166, 13.456], [3.215, 0.356, 19.832], [5.363, 4.471, 18.051], [9.23, 8.248, 12.86], [7.075, 1.09, 15.201], [7.807, 1.013, 12.77], [8.179, 5.457, 14.629], [1.555, 9.77, 16.544], [1.957, 7.018, 16.904], [0.62, 7.791, 14.182], [9.027, 0.176, 17.656], [9.401, 8.431, 16.543], [1.708, 10.134, 13.903], [0.71, 4.126, 18.051], [5.488, 9.997, 20.036], [2.769, 2.999, 19.504], [5.244, 9.763, 16.956], [9.212, 2.803, 14.262]]}, "structure_after_r2SCAN": {"cell_angstrom": [10.5, 10.5, 29.0], "elements": "O Si O Si O O O Si Si Si Si O O O O O O O Si O O O O O O O O Si Si O O O Si Si Si Si O O O O O Si O Si Si O O Si O O O Si Si Si O O Si O O O O O O O O O O Si Si O O Si O O O O Hf O Hf O Hf O O O O O O O Hf O O O O Hf O Hf Hf Hf Hf Hf O O O O O O O O Hf Hf O O O O O O O O Hf Hf O O Hf O Hf O O Hf O Hf O Hf O O Hf O Hf O Hf Hf O Hf O O O Ac Ac Ac O Gd O Ac Gd O O O O Ac Ac O O O O O", "tags": "11100011011101111000110011011101001011001111000111100000000100000100000112211211111112122112122122112222121111211122211212222222211211212212112211111111111111111111", "positions_angstrom": [[8.673, 5.875, 12.253], [5.339, 2.317, 10.768], [9.895, 3.544, 11.775], [8.991, 2.382, 6.178], [5.299, 9.043, 7.078], [9.316, 6.219, 5.093], [3.946, 8.745, 11.868], [10.407, 10.401, 10.296], [4.609, 7.704, 7.661], [2.105, 5.504, 10.976], [0.115, 2.968, 13.205], [1.515, 0.344, 10.171], [9.418, 9.768, 7.44], [0.611, 5.897, 11.464], [6.964, 5.519, 9.495], [2.634, 6.942, 10.425], [4.387, 5.281, 9.14], [3.86, 3.095, 7.966], [1.38, 1.75, 6.538], [6.755, 5.609, 5.085], [3.762, 1.934, 10.271], [4.645, 8.006, 9.237], [10.026, 8.776, 5.092], [5.055, 3.831, 5.826], [5.429, 3.921, 11.026], [9.094, 0.814, 9.641], [8.08, 2.36, 7.532], [4.05, 7.667, 10.708], [1.26, 2.547, 18.749], [2.99, 4.933, 12.144], [10.437, 7.407, 7.29], [0.817, 4.248, 13.919], [5.292, 5.45, 5.759], [2.692, 6.386, 6.11], [2.742, 1.029, 9.286], [8.342, 5.941, 8.718], [5.221, 6.566, 11.238], [9.459, 5.297, 9.678], [0.071, 2.704, 6.451], [8.96, 0.892, 5.474], [2.039, 4.421, 9.692], [1.808, 0.658, 16.573], [1.238, 1.863, 12.898], [9.716, 5.103, 11.294], [9.948, 10.167, 5.942], [8.339, 5.241, 7.278], [8.464, 3.611, 5.26], [7.732, 1.37, 8.818], [10.081, 10.148, 11.838], [9.482, 9.911, 14.59], [5.5, 1.655, 12.197], [4.161, 2.634, 6.444], [5.199, 0.071, 7.593], [8.218, 5.172, 5.659], [0.951, 0.298, 5.939], [2.693, 2.35, 5.772], [10.4, 7.28, 5.659], [2.547, 5.174, 7.203], [3.906, 0.121, 8.571], [10.321, 8.887, 9.63], [8.208, 7.57, 8.559], [5.4, 6.366, 7.126], [3.919, 6.022, 5.075], [6.625, 0.3, 8.3], [1.715, 1.569, 8.101], [6.779, 2.087, 9.951], [4.995, 1.237, 6.467], [9.597, 8.398, 8.29], [3.162, 4.442, 8.53], [3.12, 7.67, 7.004], [1.366, 6.71, 5.258], [5.57, 5.316, 10.235], [3.961, 0.424, 14.232], [1.869, 9.248, 23.582], [1.87, 5.751, 23.586], [10.102, 5.48, 15.881], [3.616, 8.107, 16.697], [1.868, 2.248, 23.582], [9.135, 1.074, 15.736], [10.237, 6.328, 18.503], [4.152, 4.252, 19.555], [3.22, 4.856, 15.231], [5.965, 1.174, 17.627], [5.524, 5.716, 19.908], [6.039, 5.374, 14.278], [4.274, 4.001, 21.572], [5.144, 2.859, 15.25], [9.524, 4.006, 21.571], [3.02, 7.499, 23.157], [7.483, 7.91, 17.978], [0.302, 9.202, 19.791], [9.528, 7.498, 21.573], [7.882, 4.507, 18.952], [3.016, 0.499, 23.154], [6.795, 0.501, 21.769], [5.066, 4.753, 15.884], [0.434, 9.249, 22.052], [5.685, 5.75, 22.056], [1.565, 7.115, 18.944], [6.835, 9.827, 18.216], [9.521, 0.505, 21.57], [1.549, 4.001, 21.768], [9.56, 9.253, 23.52], [9.558, 2.253, 23.522], [4.983, 6.574, 17.007], [9.562, 5.75, 23.528], [2.932, 8.541, 18.576], [0.186, 2.168, 19.917], [1.441, 5.852, 15.058], [9.449, 4.632, 17.639], [6.799, 4.002, 21.766], [3.292, 1.259, 16.763], [7.878, 0.901, 19.305], [8.591, 2.656, 17.105], [4.27, 0.5, 21.572], [7.121, 5.75, 23.585], [4.311, 9.251, 23.53], [3.504, 7.855, 14.732], [5.182, 0.915, 15.704], [8.266, 0.501, 23.154], [7.587, 5.344, 16.613], [4.311, 5.748, 23.525], [8.27, 7.5, 23.156], [1.554, 7.5, 21.766], [3.017, 3.998, 23.156], [7.118, 2.252, 23.583], [6.801, 7.499, 21.768], [5.681, 2.252, 22.056], [7.12, 9.249, 23.583], [7.005, 2.635, 18.598], [0.69, 1.354, 15.666], [5.682, 9.249, 22.057], [2.625, 5.584, 19.429], [8.166, 7.299, 14.56], [0.431, 2.251, 22.053], [7.363, 9.051, 12.438], [8.268, 4.001, 23.156], [1.545, 0.5, 21.765], [9.839, 0.353, 19.397], [0.433, 5.751, 22.056], [5.47, 2.489, 19.929], [6.622, 6.099, 18.272], [4.276, 7.506, 21.575], [4.308, 2.25, 23.524], [1.184, 0.941, 18.142], [5.706, 7.738, 13.6], [3.402, 2.963, 13.405], [3.773, 0.34, 19.245], [5.411, 4.087, 17.85], [9.292, 8.111, 12.868], [7.147, 0.781, 15.054], [7.784, 0.806, 12.628], [8.24, 5.121, 14.477], [1.927, 9.586, 16.181], [1.832, 6.872, 16.875], [0.687, 7.449, 14.139], [9.074, -0.208, 17.419], [9.616, 8.053, 16.41], [2.073, 9.628, 13.564], [0.696, 3.653, 17.782], [5.774, 9.495, 19.748], [2.757, 2.72, 19.275], [5.198, 9.462, 16.756], [9.26, 2.498, 14.049]]}, "run_times": ["melt and quench of 2 cells with the learned potential PET-MAD, 64 runs (164 atoms): 2,941 to 5,178 s each on 4 vCPUs (AMD EPYC, Intel Xeon).", "r²SCAN relaxation in VASP, 128 runs (164 atoms): 1,108 to 4,688 s each on 16 vCPUs (AMD EPYC, Intel Xeon).", "HSE06 single point in VASP, 4 runs (164 atoms): 1,620 to 2,258 s each on 16 vCPUs (AMD EPYC, Intel Xeon)."]}